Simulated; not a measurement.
{"formula": "CdAlSbSe", "space_group": "R3m", "property": "large polarons", "method": {"name": "r²SCAN+rVV10, by Fröhlich's model and Feynman's solution of it, from the band masses, the Born charges and the vibrations at Γ, with the response to a field in r²SCAN", "program": "dft", "known_error": "In our tests on six simple semiconductors and halides, the electrons' coupling lay within 20% of the value that follows from measurements in five (listed by Devreese, arXiv:cond-mat/0004497) and was half of it in CuCl (whose measured phonon we took from memory), and holes, edges of d or f bands and compounds of Pb, Bi or Po weren't tested."}, "notes": ["Spin–orbit coupling is left out. Where the edge is made of the p, d or f levels of Sb or Se, it can change a mass severalfold, and the other values change with the mass.", "Masses are in electron masses, at the polar phonons' energy from each band edge, and α is the Fröhlich coupling. The model leaves out short-range forces, which can trap a carrier whatever its α.", "The remaining notes are on the crystal's structure and ground state.", "Without spin–orbit coupling, a narrow gap in r²SCAN+rVV10 of a compound of Sb, Te, Hg or Tl can be too wide as well as too narrow.", "With spin–orbit coupling a gap in r²SCAN+rVV10 is usually too narrow, so it needn't be nearer the real one than the gap without."], "caution": "Some of these results are doubtful; see the notes after them.", "values": {"electron_frohlich_coupling": 0.25, "electron_polaron_binding_meV": 6.6, "electron_polaron_mass_m_e": 0.13, "hole_frohlich_coupling": 0.46, "hole_polaron_binding_meV": 12, "hole_polaron_mass_m_e": 0.47, "mean_longitudinal_polar_phonon_meV": 26}, "structure": {"cell": {"a": 4.331, "c": 21.154}, "sites": [["Cd", "3a", 0, 0, 0], ["Al", "3a", 0, 0, 0.4951], ["Sb", "3a", 0, 0, 0.8693], ["Se", "3a", 0, 0, 0.3805]], "relaxed_in": "r²SCAN+rVV10", "starting_structure": "a calculated one, made by putting other elements into a structure from the Materials Project or the Crystallography Open Database and relaxing it with the learned potential PET-OMat"}, "ground_state": {"method": "r²SCAN+rVV10", "program": "dft", "energy_above_hull_meV_per_atom": 0, "magnetic_order": "none"}, "notes_on_the_results": {"notes": ["ε∞ is 8.15 and ε₀ is 10.8, and 1/ε∞ − 1/ε₀, as a mean over directions, is 0.0301. The longitudinal polar modes that screen most lie between 20 and 45 meV.", "Electrons, at Γ: the conductivity mass is 0.12, and α uses ⟨√m⟩² = 0.13. Summed over the polar modes, α is 0.25, and with a mean phonon of 26 meV the length √(ħ/2mω) is 33.9 Å. The polaron is bound by 6.6 meV, and its mass is 0.13.", "Holes, at Γ: the conductivity mass is 0.43, and α uses ⟨√m⟩² = 0.43, over 2 bands. Summed over the polar modes, α is 0.46, and with a mean phonon of 27 meV the length √(ħ/2mω) is 18.1 Å. The polaron is bound by 12.4 meV, and its mass is 0.47. With the band's anisotropy, the coupling is taken to add to the polaron's mass as α = 0.52 would in a round band. By direction and band, the masses run from about 0.085 to 3.0 or more, so one mass stands for them only roughly.", "With so narrow a calculated gap, ε∞ and a light band's mass can be far off, and the polarons' values with them."]}, "run_times": {"this_property": ["r²SCAN+rVV10 finite-difference Γ-point phonons with their ground state (4 atoms, 196 k-points): 50 s on 16 vCPUs (AMD EPYC).", "r²SCAN DFPT permittivity and Born charges with their ground state (4 atoms, 196 k-points, 3,872-point k-mesh for the field's response in a reduced basis): 4.2 min on 16 vCPUs (AMD EPYC).", "r²SCAN+rVV10 single point with band energies (4 atoms, 196 k-points, bands at 56 k-points): 12 s on 4 vCPUs (Intel Xeon).", "Together these used 82 vCPU-minutes."]}}